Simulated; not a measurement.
{"film": "amorphous In–Ga–Zn oxide (In:Ga:Zn = 3:1:2)", "defect": "one added H", "method": "Plane-wave PAW DFT in VASP 6.6.1, with the potentials In_d, Ga_d_GW, Zn, O and H, at 450 eV, in a periodic amorphous cell of about 72 metal atoms, made self-consistent at the one k-point (¼, ¼, ¼). Each run begins with a rough one in PBEsol, which in a charged cell gives a BRMIX warning, as it starts from neutral atoms. Every run is a single point at a structure that r²SCAN relaxed in our DFT code, in a cell that a learned potential had quenched. A defect's structure is a minimum from a search about one site. It needn't be the lowest there, nor its charge the stable one. The cell has one defect for about 100 O, and a uniform background cancels any charge. Its O are matched to the perfect film's by the least movement, which also names any vacant site, and a distance from the defect is from the nearest of that site and its H. r²SCAN and LAK are meta-GGAs, and HSE06 is a screened hybrid. A shift is a core electron's binding energy, as XPS sees it, less its element's mean in the perfect cell. An initial-state shift has no hole, and is that of the depth of r²SCAN's 1s level, for the metals too. A shift with the hole comes from the cost in total energy of taking an electron from one atom's O 1s, In 3d, Ga 2p or Zn 2p shell and out of the cell, while the valence electrons relax, without spin, and the atoms and the other core electrons are held. That cost less the 1s level's depth is set against its mean over eight O, or two atoms of that metal, drawn at random from the perfect cell, and the difference is added to the initial-state shift. A defect's cell is aligned with the perfect one on the levels of the half of the atoms that lie furthest from the defect. The atoms described are any hydroxyl's O, the nearest metal to any H on metal and, where electrons are trapped, the nearby metal or pair of metals whose spheres gain most s electrons in r²SCAN. Beside an H, those must also match the metals that hold the electrons in our DFT code. If that leaves no O or no metal, the most changed one is added, which is that within 4 Å whose 1s level the defect moves most, up or down. In, Ga and Zn count as bonded to O within 2.65, 2.35 and 2.5 Å, and to H within 2.45, 2.2 and 2.25, and H to O within 1.3.", "film's_making": "The film is modelled by 7 cubic, periodic and stoichiometric cells of 168 atoms, with no surface and no hydrogen of their own. A learned potential cooled each from a melt, at 10 K/ps from 1,900 to 700 K, at no pressure. 1 more of this film's cells was dropped for beginning to crystallise. r²SCAN relaxed the cells to zero pressure, though a cube keeps a shear stress of about 1 GPa, and aged them: it put a vacancy (neutral, and +2) or a proton at each O, or a hydride beside each metal atom, relaxed, undid that and relaxed again, and kept any form that was over 0.04 eV lower with no O–O or metal–metal bond. A wider search can still find lower ones. A sputtered or ALD film isn't made so, and its structure may differ.", "known_errors": "An initial-state shift can have the wrong sign beside a defect: in our first 450 or so defects, r²SCAN's hole added 0.4 to 1.0 eV at a hydroxyl, and took 0.3 to 1.0 eV from a metal with trapped electrons, 0.2 ± 0.1 from a hydride's metal and 0.1 ± 0.2 from an O beside a vacancy. Beside a charged defect that was alone, with no free carriers, the shifts would be roughly 0.2 eV higher for each positive charge and lower for each negative one, which can be 100% of them, and that isn't added. The few drawn atoms leave the zero of the shifts with a hole unsure by about 0.04 eV, or 8% of a shift of 0.5 eV. In five defects' cells, a cutoff of 600 eV or four k-points moved r²SCAN's shifts by at most 0.01 eV, or 2% of their mean size. Between gases, such shifts were within about 5% of those of PySCF with all electrons, though each metal had only two or three gases. No larger cell was tried, and no second code has repeated a film.", "lab_check": "Against hydroxyls' measured O 1s shifts in eight crystalline hydroxides and oxyhydroxides, r²SCAN's were 14% (0.16 eV) off on average, mostly too small, which passes our bar of 25%. LAK's and HSE06's were 12% off. In amorphous InGaZnO₄, ZnGa₂O₄ and ZnAl₂O₄, seven separations of O 1s from a metal's line, less the same in that metal's own oxide, were 92% (0.23 eV) off in r²SCAN, which misses that bar, though the sources themselves scatter by 0.1 to 0.3 eV. The shifts of metal–metal bonds in GaSe and InSe had the right sign and were 33% too small, but are too few for a test. No shift at a vacancy or a hydride was checked.", "series": "XPS shifts: added H atoms in amorphous In–Ga–Zn oxide (In:Ga:Zn = 3:1:2)", "cell": {"name": "cell 1, site 154", "atoms_with_no_defect": "In36 Ga12 Zn24 O96", "side_Å": 12.97, "film's_density_g/cm³": 6.19}, "charge": "+1", "hydrogen_is": "a hydroxyl", "atoms_within_4_Å_of_the_defect_or_described_below,_by_their_numbers_in_this_cell,_xyz_in_Å": "H 168: 0.00 0.00 0.00; O 105: 0.67 -0.14 -0.79; O 109: -0.94 0.40 1.03; Zn 68: 2.31 -0.04 0.26; Zn 50: -2.33 0.16 -0.33; In 24: -0.16 2.37 0.96; In 4: 0.10 -1.97 -1.72; O 166: -0.74 2.44 -1.03; O 128: 1.90 1.69 1.06; O 158: -1.89 -1.78 -0.94; In 7: 0.35 1.43 -2.44; Zn 59: -1.38 -0.61 2.59; O 83: 0.06 -3.08 0.41; Ga 43: -1.83 -2.91 0.52; O 133: 0.32 -0.44 -3.44; O 154: 2.84 -1.61 1.28; Zn 52: 1.21 -2.70 2.01; O 106: 2.23 2.21 -1.95; O 161: 0.07 -1.77 3.38; O 73: -3.22 0.61 -2.01; O 112: 1.98 -2.89 -1.69; Ga 45: 2.56 2.94 -0.24; O 89: 3.89 0.22 -0.89", "atoms": [{"line": "O 1s of atom 105", "is": "a hydroxyl's O", "neighbours_(and_how_many_O_each_metal_has)": "Zn at 1.94 Å (4 O), In at 2.13 Å (6 O), In at 2.31 Å (5 O); H at 1.046 Å", "from_the_defect_Å": 1.05, "in_the_perfect_film": "Zn at 1.89 Å (4 O), In at 2.06 Å (6 O), In at 2.11 Å (5 O)", "moved_from_there_Å": 0.43, "initial-state_shift_in_r²SCAN_eV": 0.62, "of_which_the_change_from_the_perfect_film_eV": 1.17, "shift_with_the_hole_eV": {"r²SCAN": 1.22, "LAK": 1.31, "HSE06": 1.22}}, {"line": "Zn 2p of atom 50", "is": "the most changed metal within 4 Å", "neighbours": "O at 1.96, 1.96, 1.98 and 2.08 Å; nearest metal In at 2.88 Å", "from_the_defect_Å": 2.36, "in_the_perfect_film": "O at 1.95, 1.98, 1.99 and 2.08 Å; nearest metal In at 3.03 Å", "moved_from_there_Å": 0.74, "initial-state_shift_in_r²SCAN_eV": -0.2, "of_which_the_change_from_the_perfect_film_eV": -0.46, "shift_with_the_hole_eV": {"r²SCAN": -0.22, "LAK": -0.22, "HSE06": -0.23}}], "other_atoms_within_4_Å": {"columns": "the atom (and its neighbours), its distance from the defect in Å, its initial-state shift in r²SCAN, and the change in that from the perfect film, in eV", "rows": ["O 109 (InZn2, was InZn3) 1.45 -0.01 -0.28", "Zn 68 (4 O) 2.32 0.33 0.30", "In 24 (5 O) 2.57 -0.03 -0.26", "In 4 (6 O) 2.62 -0.07 0.17", "O 166 (In2Zn, was In2Zn2) 2.75 -0.17 -0.75", "O 128 (InGaZn2) 2.76 0.64 0.17", "O 158 (InGaZn2, was InGaZn) 2.76 -0.16 -0.23", "In 7 (5 O) 2.85 0.24 0.14", "Zn 59 (4 O) 3.00 0.06 -0.05", "O 83 (In2GaZn) 3.11 0.11 -0.20", "Ga 43 (4 O) 3.48 -0.05 -0.12", "O 133 (In4) 3.48 0.61 0.30", "O 154 (InGaZn2) 3.51 0.89 0.13", "Zn 52 (4 O) 3.58 0.09 -0.17", "O 106 (InGa2) 3.69 0.66 0.11", "O 161 (In2Zn2) 3.82 0.60 -0.01", "O 73 (In2Zn, was In3) 3.84 -0.35 0.13", "O 112 (In3Zn) 3.89 0.04 -0.19", "Ga 45 (4 O) 3.91 0.45 0.09", "O 89 (Ga2Zn, was InGa2) 4.00 0.56 0.09"]}, "initial-state_shifts_in_r²SCAN_of_the_cell's_95_O_other_than_a_hydroxyl's": {"mean_change_from_the_perfect_film_of_the_12_within_4_Å_eV": -0.06, "greatest_eV": {"here": 0.89, "at_the_same_sites_in_the_perfect_film": 0.81}, "number_over_+0.8_eV": {"here": 1, "at_the_same_sites_in_the_perfect_film": 1}}, "rough_addition_to_the_shifts_beside_the_defect_if_it_were_alone,_with_no_background_or_free_carriers,_as_a_point_charge_in_the_film's_calculated_static_permittivity_eV": 0.18, "mean_seconds_for_one_hole_on_16_vCPUs,_with_the_last_two_starting_from_r²SCAN's_orbitals": {"the start in PBEsol": 292, "r²SCAN": 508, "LAK": 654, "HSE06": 2913}, "run_times": ["r²SCAN ground state, with core levels and field gradients, in VASP, 2 runs (168 to 169 atoms): 529 to 979 s each on 16 vCPUs (AMD EPYC, Intel Xeon).", "single points with a core hole in r²SCAN, then LAK, then HSE06, in VASP, 2 runs (169 atoms): 4,192 to 4,541 s each on 16 vCPUs (AMD EPYC).", "LAK ground state, with core levels and field gradients, in VASP (169 atoms): 777 s on 16 vCPUs (AMD EPYC).", "HSE06 ground state, with core levels and field gradients, in VASP (169 atoms): 4,055 s on 16 vCPUs (AMD EPYC)."]}